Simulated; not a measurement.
{"series": "AlI4* → AlI3* + I*, on the clean faces of conductors", "what_changes": "the face", "about": "These values are gathered from the members' own records, and the series may have further members that aren't given here. A pair of members is compared in the methods that have both. The methods disagree on it if two put it in opposite orders, each by more than any stated margin, and it's otherwise too close to tell if one is within that margin. Signs are counted likewise. A percentage is null where the mean size is within the margin. Agreement between methods doesn't show that they're right.", "quantities": [{"quantity": "the reaction's energy, in eV", "methods_and_checks": ["Plane-wave PAW DFT. rev-vdW-DF2 made the structures and vibrations, from starts that learned potentials proposed, and r²SCAN+rVV10, optB88-vdW and RPBE are single points on those structures. optB88-vdW is close kin to rev-vdW-DF2, so their agreement shows little, and RPBE has no dispersion, so it binds large fragments too weakly. A star marks what is adsorbed. Each fragment is alone in its cell on a clean face, where a film that grows is crowded and rough. Energies are electronic, with no zero-point energy unless they say so. Against 9 binding energies of H, O and small molecules on Ru, Rh and Ir, derived from measurements, the mean absolute error was 0.33 eV (29% of the mean size) in rev-vdW-DF2, 0.49 (43%) in r²SCAN+rVV10, 0.33 (29%) in optB88-vdW and 0.29 (25%) in RPBE. In rev-vdW-DF2, all of them were too strong. RPBE's error is mostly that of NH₃ and two alkanes, which it binds too weakly or not at all. In rev-vdW-DF2, 7 differences between them of over 0.2 eV (0.61 on average) were 25% off, and 100% had the right sign. So rev-vdW-DF2 missed our pass mark (0.2 eV and 25%, with differences under 50% off and 85% right in sign). Trends between faces are barely tested. No measured case had a halogen, a precursor or a large ligand, or was on Mo or a compound. In all 26 whole reactions that were checked against tabulated enthalpies (of metal halides, carbonyls and RuO₄), all four methods put the way from the gaseous precursor to the film too far uphill, by a mean 1.6 to 1.9 eV a molecule (47% to 57% of the mean size). Their spread doesn't show this error, and how it's shared among the steps is unknown."], "members": [{"member": "Al₃Sc(111)", "rev-vdW-DF2": -1.05, "r²SCAN+rVV10": -1.05, "optB88-vdW": -0.96, "RPBE": -0.82}, {"member": "Al₃Ta(110)", "note": "AlI4* is 0.48 eV higher in rev-vdW-DF2 in the lowest pose found with no bond past the usual limit.", "rev-vdW-DF2": -0.7, "r²SCAN+rVV10": -0.82, "optB88-vdW": -0.7, "RPBE": -0.94}, {"member": "Al₃Ti(110)", "note": "AlI4* has a pose 0.37 eV lower in rev-vdW-DF2 that counts as broken, though its Al–I distance is only 3.43 Å, so its energy depends on where a bond is taken to end.", "rev-vdW-DF2": -1.08, "r²SCAN+rVV10": -1.12, "optB88-vdW": -0.92, "RPBE": -0.86}, {"member": "D0₂₃-ZrAl₃(110)", "rev-vdW-DF2": -1.34, "r²SCAN+rVV10": -1.34, "optB88-vdW": -1.2, "RPBE": -1.14}, {"member": "η₂-CuAl(001)", "rev-vdW-DF2": -0.1, "r²SCAN+rVV10": -0.15, "optB88-vdW": -0.11, "RPBE": -0.34}, {"member": "θ-CuAl₂(001)", "rev-vdW-DF2": -0.03, "r²SCAN+rVV10": -0.32, "optB88-vdW": -0.01, "RPBE": -0.31}, {"member": "θ-CuAl₂(101)", "rev-vdW-DF2": -0.9, "r²SCAN+rVV10": -1.21, "optB88-vdW": -0.86, "RPBE": -0.84}], "agreement": {"margin": 0.05, "all methods but RPBE": {"on_each_member's_sign": {"agree": 6, "disagree": 0, "too_close_to_tell": 1}, "on_each_pair's_order": {"agree": 17, "disagree": 3, "too_close_to_tell": 1}}, "all methods": {"on_each_member's_sign": {"agree": 6, "disagree": 0, "too_close_to_tell": 1}, "on_each_pair's_order": {"agree": 14, "disagree": 6, "too_close_to_tell": 1}}, "r²SCAN+rVV10 against rev-vdW-DF2": {"on_each_member's_sign": {"agree": 6, "disagree": 0, "too_close_to_tell": 1}, "on_each_pair's_order": {"agree": 17, "disagree": 3, "too_close_to_tell": 1}, "mean_difference": -0.116, "mean_absolute_difference_as_percent_of_the_mean_size": 15.6, "mean_absolute_difference_in_changes_between_members_as_percent_of_their_mean_size": 25.5}, "optB88-vdW against rev-vdW-DF2": {"on_each_member's_sign": {"agree": 6, "disagree": 0, "too_close_to_tell": 1}, "on_each_pair's_order": {"agree": 20, "disagree": 0, "too_close_to_tell": 1}, "mean_difference": 0.0629, "mean_absolute_difference_as_percent_of_the_mean_size": 8.8, "mean_absolute_difference_in_changes_between_members_as_percent_of_their_mean_size": 13.8}, "RPBE against rev-vdW-DF2": {"on_each_member's_sign": {"agree": 6, "disagree": 0, "too_close_to_tell": 1}, "on_each_pair's_order": {"agree": 14, "disagree": 3, "too_close_to_tell": 4}, "mean_difference": -0.00714, "mean_absolute_difference_as_percent_of_the_mean_size": 28.3, "mean_absolute_difference_in_changes_between_members_as_percent_of_their_mean_size": 46.3}}}, {"quantity": "the barrier, as the rise from the reactants to the highest of them, the top and the products, in eV", "methods_and_checks": ["Plane-wave PAW DFT. rev-vdW-DF2 made the structures and vibrations, from starts that learned potentials proposed, and r²SCAN+rVV10, optB88-vdW and RPBE are single points on those structures. optB88-vdW is close kin to rev-vdW-DF2, so their agreement shows little, and RPBE has no dispersion, so it binds large fragments too weakly. A star marks what is adsorbed. Each fragment is alone in its cell on a clean face, where a film that grows is crowded and rough. Energies are electronic, with no zero-point energy unless they say so. Against 15 barriers of small molecules on Ru, Rh, Ir and NiAl, derived from measurements (three are those of functionals that match molecular beams, one of them RPBE), the mean absolute error was 0.41 eV (46% of the mean size) in rev-vdW-DF2, 0.50 (55%) in r²SCAN+rVV10, 0.35 (39%) in optB88-vdW and 0.16 (18%) in RPBE. On average rev-vdW-DF2 put the 7 from the gas 0.56 eV (77%) too low, the 5 splittings on the surface 0.29 eV (31%) too low and the 3 recombinations 0.28 eV (22%) too high. In rev-vdW-DF2, 29 differences between them of over 0.2 eV (0.87 on average) were 58% off, and 86% had the right sign. So rev-vdW-DF2 missed our pass mark (0.2 eV and 25%, with differences under 50% off and 85% right in sign). RPBE met it. Trends between faces are barely tested. No measured case had a halogen, a precursor or a large ligand, or was on Mo or a silicide. In all 26 whole reactions that were checked against tabulated enthalpies (of metal halides, carbonyls and RuO₄), all four methods put the way from the gaseous precursor to the film too far uphill, by a mean 1.6 to 1.9 eV a molecule (47% to 57% of the mean size). Their spread doesn't show this error, and how it's shared among the steps is unknown."], "members": [{"member": "Al₃Sc(111)", "note": "Further bonds part past its top.", "rev-vdW-DF2": 0.17, "r²SCAN+rVV10": 0.22, "optB88-vdW": 0.25, "RPBE": 0.29}, {"member": "Al₃Ta(110)", "note": "The Al–I distance is already 3.33 Å in the minimum before this saddle, as such a bond is stretched in the reactant too. AlI4* is 0.48 eV higher in rev-vdW-DF2 in the lowest pose found with no bond past the usual limit.", "rev-vdW-DF2": 0.03, "r²SCAN+rVV10": 0.04, "optB88-vdW": 0.02, "RPBE": 0.02}, {"member": "Al₃Ti(110)", "note": "AlI4* has a pose 0.37 eV lower in rev-vdW-DF2 that counts as broken, though its Al–I distance is only 3.43 Å, so its energy depends on where a bond is taken to end.", "rev-vdW-DF2": 0.5, "r²SCAN+rVV10": 0.56, "optB88-vdW": 0.53, "RPBE": 0.56}, {"member": "D0₂₃-ZrAl₃(110)", "note": "On the lowest proposed path DFT found no saddle, and its start relaxed straight to the products.", "rev-vdW-DF2": 0.04, "r²SCAN+rVV10": 0.19, "optB88-vdW": 0.11, "RPBE": 0.4}, {"member": "γ-TiAl(110)", "rev-vdW-DF2": 0.04, "r²SCAN+rVV10": 0.05, "optB88-vdW": 0.01, "RPBE": 0.0}, {"member": "η₂-CuAl(001)", "rev-vdW-DF2": 0.03, "r²SCAN+rVV10": 0.03, "optB88-vdW": 0.03, "RPBE": 0.03}, {"member": "θ-CuAl₂(001)", "rev-vdW-DF2": 0.12, "r²SCAN+rVV10": 0.1, "optB88-vdW": 0.1, "RPBE": 0.08}, {"member": "θ-CuAl₂(101)", "rev-vdW-DF2": 0.29, "r²SCAN+rVV10": 0.14, "optB88-vdW": 0.34, "RPBE": 0.34}], "agreement": {"margin": 0.05, "all methods but RPBE": {"on_each_member's_sign": {"agree": 4, "disagree": 0, "too_close_to_tell": 4}, "on_each_pair's_order": {"agree": 15, "disagree": 2, "too_close_to_tell": 11}}, "all methods": {"on_each_member's_sign": {"agree": 4, "disagree": 0, "too_close_to_tell": 4}, "on_each_pair's_order": {"agree": 14, "disagree": 4, "too_close_to_tell": 10}}, "r²SCAN+rVV10 against rev-vdW-DF2": {"on_each_member's_sign": {"agree": 4, "disagree": 0, "too_close_to_tell": 4}, "on_each_pair's_order": {"agree": 15, "disagree": 2, "too_close_to_tell": 11}, "mean_difference": 0.0138, "mean_absolute_difference_as_percent_of_the_mean_size": 36.9, "mean_absolute_difference_in_changes_between_members_as_percent_of_their_mean_size": 52.4}, "optB88-vdW against rev-vdW-DF2": {"on_each_member's_sign": {"agree": 4, "disagree": 0, "too_close_to_tell": 4}, "on_each_pair's_order": {"agree": 20, "disagree": 0, "too_close_to_tell": 8}, "mean_difference": 0.0213, "mean_absolute_difference_as_percent_of_the_mean_size": 23.8, "mean_absolute_difference_in_changes_between_members_as_percent_of_their_mean_size": 28.3}, "RPBE against rev-vdW-DF2": {"on_each_member's_sign": {"agree": 4, "disagree": 0, "too_close_to_tell": 4}, "on_each_pair's_order": {"agree": 16, "disagree": 3, "too_close_to_tell": 9}, "mean_difference": 0.0625, "mean_absolute_difference_as_percent_of_the_mean_size": 55.7, "mean_absolute_difference_in_changes_between_members_as_percent_of_their_mean_size": 76.3}}}]}